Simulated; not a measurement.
{"material": "amorphous Al₀.₇Zr₀.₃O₁.₆₅ on 4H-SiC", "family": "amorphous insulators on GaN and silicon carbide", "design": {"channel": "4H-SiC", "host": "Al", "guest": "Zr", "share": 0.3, "nitrogen": 0}, "what": "one periodic stack of amorphous Al₀.₇Zr₀.₃O₁.₆₅ and 4H-SiC(0001), with two interfaces", "formula": "Al28Zr12C120H24O78Si120", "method": "Quenched from the melt with the learned potential PET-MAD, and partly relaxed in r²SCAN with the channel's inner planes held. The barriers use this stack's line-up, HSE06 edges for the channel, and dielectric-dependent PBE0 edges for the vibrating glass. The channel is two mirrored halves, whose backs are capped with hydrogen and face each other across a gap.", "check_against_measurements": {"summary": "Barriers for holes were compared with 18 photoemission values from three groups, mostly of simple oxides on GaN. A change of insulator within one group's values was 0.63 eV off, against 1.03 eV for predicting no change, but among the metal oxides alone it was hardly better than predicting no change. Barriers for electrons failed the same check (1.6 eV off, no better than no change), and oxynitrides, the interface's own dipole and the other properties are unchecked.", "properties": {"barrier for holes": {"bar": "missed, with an error in a change of 0.63 eV, where 0.5 was allowed and predicting no change gives 1.03", "least_change_taken_as_resolved": "0.65 eV"}}, "failed": {"barrier for electrons": "an error in a change of 1.63 eV, against a bar of 0.50 and 1.60 for predicting no change"}}, "known_limit": "Against 12 measured cases on GaN and SiC, ten of this method's conduction edges were within about 0.8 eV, as often high as low. MgO's was about 3 eV too low, and that of an oxide of Al and Ti 1.5 eV too high. So a change in the barrier for electrons between insulators was no better than predicting none.", "caveats": ["By our own rule, a cell is partly crystallised if its cations' strongest Bragg peak is over half a perfect crystal's. Glassy ones have 0.15 to 0.4 of it, and some lie between.", "The hybrid's gaps of these glasses can miss those of real films by about 2 eV either way. Silica's is 9.9 eV against a measured 8.9 (Afanas'ev and Stesmans, 2000), and MgO's barriers on GaN are 2.3 eV for holes and 0.1 for electrons, against a measured 1.2 and 2.8 (Supardan and colleagues, 2019)."], "against_photoemission": "This very pair wasn't compared. In the check's Al₂O₃ on 4H-SiC, the insulator's conduction edge over the channel's valence edge is 0.82 eV below one group's measured value, and the barrier for holes is 0.71 eV above one group's measured value. This design may miss by another amount.", "quench_ps": 13.8, "partly_crystallised": false, "strongest_bragg_peak_of_the_cations": 0.207, "barriers_ev": {"electrons": 1.013, "holes": 2.72}, "r2scan_gap_at_one_k_point_ev": 2.769, "largest_force_left_ev_angstrom": 0.062, "structure_from_learned_potential": {"lattice_angstrom": [[9.228, 5.328, 0.0], [-9.228, 5.328, 0.0], [0.0, 0.0, 45.003]], "sites_fractional": [["Si", 0.9958, 0.5018, 0.6076], ["Si", 0.1692, 0.8332, 0.6093], ["Si", 0.0017, 0.0045, 0.6102], ["Si", 0.1661, 0.342, 0.6097], ["Si", 0.3349, 0.6671, 0.6086], ["Si", 0.3365, 0.1683, 0.6095], ["Si", 0.4997, 0.501, 0.6093], ["Si", 0.6684, 0.8396, 0.6099], ["Si", 0.5, 0.0027, 0.6087], ["Si", 0.6658, 0.3392, 0.6095], ["Si", 0.8375, 0.6729, 0.6104], ["Si", 0.8306, 0.1693, 0.6086], ["C", 0.167, 0.6662, 0.595], ["C", 0.3328, 0.9999, 0.5951], ["C", 0.1681, 0.1716, 0.5967], ["C", 0.3361, 0.5033, 0.5945], ["C", 0.501, 0.8357, 0.5951], ["C", 0.5009, 0.3367, 0.5948], ["C", 0.6686, 0.6709, 0.5969], ["C", 0.8345, 0.0039, 0.5954], ["C", 0.6648, 0.1705, 0.5951], ["C", 0.8312, 0.505, 0.5946], ["C", 0.0033, 0.8372, 0.5959], ["C", 0.9968, 0.3347, 0.5948], ["Si", 0.1668, 0.6665, 0.553], ["Si", 0.333, 0.9998, 0.5531], ["Si", 0.1668, 0.1676, 0.5539], ["Si", 0.3339, 0.5004, 0.5529], ["Si", 0.5003, 0.8336, 0.5531], ["Si", 0.5002, 0.334, 0.5531], ["Si", 0.6671, 0.6673, 0.5538], ["Si", 0.8335, 0.0007, 0.5533], ["Si", 0.6661, 0.1674, 0.5531], ["Si", 0.8325, 0.501, 0.553], ["Si", 0.0007, 0.8339, 0.5535], ["Si", 0.9993, 0.3332, 0.553], ["C", 0.1667, 0.5, 0.5391], ["C", 0.3333, 0.8333, 0.5391], ["C", 0.1667, 1.0, 0.5391], ["C", 0.3333, 0.3333, 0.5391], ["C", 0.5, 0.6667, 0.5391], ["C", 0.5, 0.1667, 0.5391], ["C", 0.6667, 0.5, 0.5391], ["C", 0.8333, 0.8333, 0.5391], ["C", 0.6667, 1.0, 0.5391], ["C", 0.8333, 0.3333, 0.5391], ["C", 0.0, 0.6667, 0.5391], ["C", 0.0, 0.1667, 0.5391], ["Si", 0.1667, 0.5, 0.497], ["Si", 0.3333, 0.8333, 0.497], ["Si", 0.1667, 1.0, 0.497], ["Si", 0.3333, 0.3333, 0.497], ["Si", 0.5, 0.6667, 0.497], ["Si", 0.5, 0.1667, 0.497], ["Si", 0.6667, 0.5, 0.497], ["Si", 0.8333, 0.8333, 0.497], ["Si", 0.6667, 1.0, 0.497], ["Si", 0.8333, 0.3333, 0.497], ["Si", 0.0, 0.6667, 0.497], ["Si", 0.0, 0.1667, 0.497], ["C", 0.1667, 0.6667, 0.483], ["C", 0.3333, 0.0, 0.483], ["C", 0.1667, 0.1667, 0.483], ["C", 0.3333, 0.5, 0.483], ["C", 0.5, 0.8333, 0.483], ["C", 0.5, 0.3333, 0.483], ["C", 0.6667, 0.6667, 0.483], ["C", 0.8333, 0.0, 0.483], ["C", 0.6667, 0.1667, 0.483], ["C", 0.8333, 0.5, 0.483], ["C", 0.0, 0.8333, 0.483], ["C", 0.0, 0.3333, 0.483], ["Si", 0.1667, 0.6667, 0.4411], ["Si", 0.3333, 0.0, 0.4411], ["Si", 0.1667, 0.1667, 0.4411], ["Si", 0.3333, 0.5, 0.4411], ["Si", 0.5, 0.8333, 0.4411], ["Si", 0.5, 0.3333, 0.4411], ["Si", 0.6667, 0.6667, 0.4411], ["Si", 0.8333, 0.0, 0.4411], ["Si", 0.6667, 0.1667, 0.4411], ["Si", 0.8333, 0.5, 0.4411], ["Si", 0.0, 0.8333, 0.4411], ["Si", 0.0, 0.3333, 0.4411], ["C", 1.0, 0.5, 0.4272], ["C", 0.1667, 0.8333, 0.4272], ["C", 0.0, 0.0, 0.4272], ["C", 0.1667, 0.3333, 0.4272], ["C", 0.3333, 0.6667, 0.4272], ["C", 0.3333, 0.1667, 0.4272], ["C", 0.5, 0.5, 0.4272], ["C", 0.6667, 0.8333, 0.4272], ["C", 0.5, 1.0, 0.4272], ["C", 0.6667, 0.3333, 0.4272], ["C", 0.8333, 0.6667, 0.4272], ["C", 0.8333, 0.1667, 0.4272], ["Si", 1.0, 0.5, 0.3851], ["Si", 0.1667, 0.8333, 0.3851], ["Si", 0.0, 0.0, 0.3851], ["Si", 0.1667, 0.3333, 0.3851], ["Si", 0.3333, 0.6667, 0.3851], ["Si", 0.3333, 0.1667, 0.3851], ["Si", 0.5, 0.5, 0.3851], ["Si", 0.6667, 0.8333, 0.3851], ["Si", 0.5, 1.0, 0.3851], ["Si", 0.6667, 0.3333, 0.3851], ["Si", 0.8333, 0.6667, 0.3851], ["Si", 0.8333, 0.1667, 0.3851], ["C", 0.1667, 0.6667, 0.3711], ["C", 0.3333, 0.0, 0.3711], ["C", 0.1667, 0.1667, 0.3711], ["C", 0.3333, 0.5, 0.3711], ["C", 0.5, 0.8333, 0.3711], ["C", 0.5, 0.3333, 0.3711], ["C", 0.6667, 0.6667, 0.3711], ["C", 0.8333, 0.0, 0.3711], ["C", 0.6667, 0.1667, 0.3711], ["C", 0.8333, 0.5, 0.3711], ["C", 0.0, 0.8333, 0.3711], ["C", 0.0, 0.3333, 0.3711], ["H", 0.1667, 0.6667, 0.3474], ["H", 0.3333, 0.0, 0.3474], ["H", 0.1667, 0.1667, 0.3474], ["H", 0.3333, 0.5, 0.3474], ["H", 0.5, 0.8333, 0.3474], ["H", 0.5, 0.3333, 0.3474], ["H", 0.6667, 0.6667, 0.3474], ["H", 0.8333, 0.0, 0.3474], ["H", 0.6667, 0.1667, 0.3474], ["H", 0.8333, 0.5, 0.3474], ["H", 0.0, 0.8333, 0.3474], ["H", 0.0, 0.3333, 0.3474], ["Si", 0.0015, 0.5019, 0.9993], ["Si", 0.1677, 0.8367, 0.9988], ["Si", 0.0039, 0.0056, 0.0003], ["Si", 0.1733, 0.3401, 0.9981], ["Si", 0.3405, 0.6719, 0.9996], ["Si", 0.3383, 0.1696, 0.0013], ["Si", 0.5015, 0.5039, 0.0006], ["Si", 0.6692, 0.8399, 0.0017], ["Si", 0.5039, 0.0041, 0.0015], ["Si", 0.6669, 0.3348, 0.9994], ["Si", 0.8334, 0.6724, 0.9989], ["Si", 0.8338, 0.1685, 0.9999], ["C", 0.1693, 0.67, 0.0123], ["C", 0.3347, 0.001, 0.0142], ["C", 0.1714, 0.1723, 0.0135], ["C", 0.3351, 0.5034, 0.0141], ["C", 0.5031, 0.8384, 0.0149], ["C", 0.5029, 0.3366, 0.0139], ["C", 0.6683, 0.6717, 0.0145], ["C", 0.837, 0.0046, 0.0141], ["C", 0.6697, 0.1714, 0.0147], ["C", 0.8337, 0.5035, 0.0126], ["C", 0.0015, 0.8363, 0.0134], ["C", 0.003, 0.3351, 0.0128], ["Si", 0.167, 0.6673, 0.0552], ["Si", 0.3332, 0.9997, 0.0561], ["Si", 0.1675, 0.1681, 0.0557], ["Si", 0.3332, 0.5003, 0.0558], ["Si", 0.5003, 0.8339, 0.0564], ["Si", 0.5007, 0.3339, 0.056], ["Si", 0.667, 0.6676, 0.0561], ["Si", 0.834, 0.0008, 0.0561], ["Si", 0.6674, 0.1679, 0.0562], ["Si", 0.8331, 0.5005, 0.0553], ["Si", 0.0001, 0.8335, 0.0556], ["Si", 0.0007, 0.3336, 0.0553], ["C", 0.1667, 0.5, 0.0698], ["C", 0.3333, 0.8333, 0.0698], ["C", 0.1667, 1.0, 0.0698], ["C", 0.3333, 0.3333, 0.0698], ["C", 0.5, 0.6667, 0.0698], ["C", 0.5, 0.1667, 0.0698], ["C", 0.6667, 0.5, 0.0698], ["C", 0.8333, 0.8333, 0.0698], ["C", 0.6667, 1.0, 0.0698], ["C", 0.8333, 0.3333, 0.0698], ["C", 0.0, 0.6667, 0.0698], ["C", 0.0, 0.1667, 0.0698], ["Si", 0.1667, 0.5, 0.1119], ["Si", 0.3333, 0.8333, 0.1119], ["Si", 0.1667, 1.0, 0.1119], ["Si", 0.3333, 0.3333, 0.1119], ["Si", 0.5, 0.6667, 0.1119], ["Si", 0.5, 0.1667, 0.1119], ["Si", 0.6667, 0.5, 0.1119], ["Si", 0.8333, 0.8333, 0.1119], ["Si", 0.6667, 1.0, 0.1119], ["Si", 0.8333, 0.3333, 0.1119], ["Si", 0.0, 0.6667, 0.1119], ["Si", 0.0, 0.1667, 0.1119], ["C", 0.1667, 0.6667, 0.1259], ["C", 0.3333, 0.0, 0.1259], ["C", 0.1667, 0.1667, 0.1259], ["C", 0.3333, 0.5, 0.1259], ["C", 0.5, 0.8333, 0.1259], ["C", 0.5, 0.3333, 0.1259], ["C", 0.6667, 0.6667, 0.1259], ["C", 0.8333, 0.0, 0.1259], ["C", 0.6667, 0.1667, 0.1259], ["C", 0.8333, 0.5, 0.1259], ["C", 0.0, 0.8333, 0.1259], ["C", 0.0, 0.3333, 0.1259], ["Si", 0.1667, 0.6667, 0.1679], ["Si", 0.3333, 0.0, 0.1679], ["Si", 0.1667, 0.1667, 0.1679], ["Si", 0.3333, 0.5, 0.1679], ["Si", 0.5, 0.8333, 0.1679], ["Si", 0.5, 0.3333, 0.1679], ["Si", 0.6667, 0.6667, 0.1679], ["Si", 0.8333, 0.0, 0.1679], ["Si", 0.6667, 0.1667, 0.1679], ["Si", 0.8333, 0.5, 0.1679], ["Si", 0.0, 0.8333, 0.1679], ["Si", 0.0, 0.3333, 0.1679], ["C", 1.0, 0.5, 0.1817], ["C", 0.1667, 0.8333, 0.1817], ["C", 0.0, 0.0, 0.1817], ["C", 0.1667, 0.3333, 0.1817], ["C", 0.3333, 0.6667, 0.1817], ["C", 0.3333, 0.1667, 0.1817], ["C", 0.5, 0.5, 0.1817], ["C", 0.6667, 0.8333, 0.1817], ["C", 0.5, 1.0, 0.1817], ["C", 0.6667, 0.3333, 0.1817], ["C", 0.8333, 0.6667, 0.1817], ["C", 0.8333, 0.1667, 0.1817], ["Si", 1.0, 0.5, 0.2238], ["Si", 0.1667, 0.8333, 0.2238], ["Si", 0.0, 0.0, 0.2238], ["Si", 0.1667, 0.3333, 0.2238], ["Si", 0.3333, 0.6667, 0.2238], ["Si", 0.3333, 0.1667, 0.2238], ["Si", 0.5, 0.5, 0.2238], ["Si", 0.6667, 0.8333, 0.2238], ["Si", 0.5, 1.0, 0.2238], ["Si", 0.6667, 0.3333, 0.2238], ["Si", 0.8333, 0.6667, 0.2238], ["Si", 0.8333, 0.1667, 0.2238], ["C", 0.1667, 0.6667, 0.2378], ["C", 0.3333, 0.0, 0.2378], ["C", 0.1667, 0.1667, 0.2378], ["C", 0.3333, 0.5, 0.2378], ["C", 0.5, 0.8333, 0.2378], ["C", 0.5, 0.3333, 0.2378], ["C", 0.6667, 0.6667, 0.2378], ["C", 0.8333, 0.0, 0.2378], ["C", 0.6667, 0.1667, 0.2378], ["C", 0.8333, 0.5, 0.2378], ["C", 0.0, 0.8333, 0.2378], ["C", 0.0, 0.3333, 0.2378], ["H", 0.1667, 0.6667, 0.2616], ["H", 0.3333, 0.0, 0.2616], ["H", 0.1667, 0.1667, 0.2616], ["H", 0.3333, 0.5, 0.2616], ["H", 0.5, 0.8333, 0.2616], ["H", 0.5, 0.3333, 0.2616], ["H", 0.6667, 0.6667, 0.2616], ["H", 0.8333, 0.0, 0.2616], ["H", 0.6667, 0.1667, 0.2616], ["H", 0.8333, 0.5, 0.2616], ["H", 0.0, 0.8333, 0.2616], ["H", 0.0, 0.3333, 0.2616], ["O", 0.1802, 0.8155, 0.6459], ["Zr", 0.8372, 0.8653, 0.6756], ["O", 0.6139, 0.8379, 0.863], ["O", 0.3719, 0.088, 0.9134], ["O", 0.1201, 0.6006, 0.7489], ["O", 0.8298, 0.7402, 0.8847], ["O", 0.1742, 0.7888, 0.8042], ["O", 0.6707, 0.3479, 0.6466], ["O", 0.3106, 0.3303, 0.6827], ["O", 0.7544, 0.4833, 0.8474], ["O", 0.9878, 0.9935, 0.6464], ["O", 0.5125, 0.8944, 0.9157], ["O", 0.6657, 0.4507, 0.7591], ["Al", 0.6576, 0.6717, 0.95], ["O", 0.6056, 0.2017, 0.8568], ["Zr", 0.0203, 0.1938, 0.8791], ["O", 0.8806, 0.9551, 0.8143], ["O", 0.6799, 0.8572, 0.6465], ["Al", 0.2024, 0.8172, 0.8432], ["O", 0.952, 0.4579, 0.6944], ["O", 0.1891, 0.3502, 0.9618], ["Zr", 0.171, 0.0168, 0.9393], ["O", 0.7842, 0.9866, 0.908], ["O", 0.4988, 0.9891, 0.6453], ["Al", 0.3255, 0.4934, 0.666], ["Al", 0.5353, 0.9284, 0.774], ["Al", 0.8271, 0.335, 0.6641], ["O", 0.1539, 0.0339, 0.7862], ["O", 0.6649, 0.7369, 0.7107], ["O", 0.856, 0.479, 0.9012], ["O", 0.8633, 0.314, 0.7468], ["Al", 0.7164, 0.8095, 0.8909], ["Al", 0.0496, 0.1002, 0.8055], ["O", 0.8201, 0.1548, 0.8647], ["Al", 0.7464, 0.8694, 0.7872], ["O", 0.4964, 0.289, 0.7058], ["O", 0.7633, 0.2116, 0.8078], ["Zr", 0.9141, 0.1045, 0.7366], ["O", 0.1104, 0.0958, 0.7303], ["Al", 0.4597, 0.3167, 0.6678], ["O", 0.3507, 0.1607, 0.9643], ["Al", 0.0646, 0.9284, 0.7502], ["O", 0.8152, 0.155, 0.9635], ["Al", 0.6806, 0.0041, 0.9407], ["O", 0.3859, 0.4113, 0.7604], ["O", 0.3564, 0.5718, 0.7024], ["Zr", 0.2026, 0.5612, 0.8694], ["Al", 0.2975, 0.1156, 0.8801], ["O", 0.9595, 0.7234, 0.7633], ["Al", 0.907, 0.3002, 0.7839], ["O", 0.0077, 0.2091, 0.7804], ["Al", 0.2571, 0.7705, 0.7332], ["O", 0.3623, 0.6814, 0.9643], ["O", 0.8166, 0.6807, 0.9627], ["Al", 0.5423, 0.4799, 0.7814], ["O", 0.5076, 0.8789, 0.6903], ["O", 0.1508, 0.2155, 0.8371], ["O", 0.5776, 0.6843, 0.9166], ["O", 0.2616, 0.9919, 0.8525], ["Al", 0.5075, 0.1504, 0.9425], ["O", 0.9882, 0.4886, 0.9632], ["O", 0.0631, 0.6668, 0.863], ["O", 0.3622, 0.17, 0.6446], ["Zr", 0.9986, 0.6652, 0.6777], ["Al", 0.6633, 0.0333, 0.6729], ["O", 0.224, 0.9055, 0.7472], ["Al", 0.5691, 0.3433, 0.847], ["O", 0.4866, 0.3967, 0.8177], ["O", 0.6695, 0.8444, 0.9642], ["O", 0.8132, 0.1756, 0.6454], ["O", 0.9686, 0.4984, 0.6436], ["Al", 0.877, 0.6127, 0.8753], ["O", 0.4858, 0.4877, 0.6463], ["O", 0.455, 0.0248, 0.786], ["Zr", 0.6861, 0.3418, 0.7225], ["O", 0.0372, 0.3843, 0.8544], ["Al", 0.3504, 0.8258, 0.6655], ["O", 0.9945, 0.3037, 0.9155], ["O", 0.428, 0.7972, 0.7453], ["O", 0.3398, 0.772, 0.8512], ["O", 0.5177, 0.0144, 0.9649], ["Zr", 0.8316, 0.3339, 0.8415], ["Al", 0.4799, 0.744, 0.8361], ["Zr", 0.8467, 0.3556, 0.9334], ["O", 0.6556, 0.3152, 0.962], ["O", 0.1663, 0.8548, 0.9622], ["Al", 0.0267, 0.4402, 0.7271], ["O", 0.1698, 0.3809, 0.6442], ["Al", 0.3313, 0.3674, 0.8429], ["O", 0.2123, 0.7501, 0.6953], ["Zr", 0.6189, 0.033, 0.8796], ["O", 0.021, 0.0193, 0.964], ["O", 0.7032, 0.2035, 0.6917], ["Zr", 0.7754, 0.6718, 0.7393], ["Zr", 0.2732, 0.3103, 0.7251], ["O", 0.816, 0.0267, 0.6958], ["O", 0.8827, 0.9047, 0.7537], ["O", 0.5601, 0.8277, 0.8032], ["Al", 0.18, 0.4095, 0.9266], ["O", 0.9597, 0.8078, 0.7032], ["O", 0.7825, 0.5391, 0.706], ["Al", 0.2742, 0.9643, 0.7852], ["O", 0.855, 0.6913, 0.6477], ["O", 0.3424, 0.669, 0.6458], ["Al", 0.0438, 0.6396, 0.7818], ["O", 0.5138, 0.5161, 0.9648], ["O", 0.1298, 0.0846, 0.898], ["Al", 0.4298, 0.7183, 0.9287], ["O", 0.6606, 0.1593, 0.9188], ["O", 0.364, 0.5505, 0.8425], ["O", 0.2227, 0.3736, 0.8889], ["O", 0.2576, 0.5953, 0.9132], ["O", 0.9711, 0.4746, 0.8011], ["O", 0.7163, 0.9966, 0.7619], ["Al", 0.4996, 0.7403, 0.7135], ["O", 0.0875, 0.3191, 0.7233], ["O", 0.6589, 0.6738, 0.7778], ["O", 0.4127, 0.298, 0.8683]]}, "structure_after_r2scan": {"lattice_angstrom": [[9.228, 5.328, 0.0], [-9.228, 5.328, 0.0], [0.0, 0.0, 45.003]], "sites_fractional": [["Si", 0.9945, 0.4979, 0.6071], ["Si", 0.1683, 0.8308, 0.6085], ["Si", 0.9996, 0.0, 0.6105], ["Si", 0.1665, 0.3388, 0.6101], ["Si", 0.334, 0.665, 0.6079], ["Si", 0.334, 0.1663, 0.6097], ["Si", 0.4983, 0.4985, 0.6092], ["Si", 0.667, 0.8366, 0.6095], ["Si", 0.499, 0.9997, 0.6085], ["Si", 0.6629, 0.3351, 0.6096], ["Si", 0.836, 0.669, 0.6096], ["Si", 0.8305, 0.1673, 0.6086], ["C", 0.1654, 0.6634, 0.5946], ["C", 0.3324, 0.9989, 0.5952], ["C", 0.1659, 0.1681, 0.597], ["C", 0.3346, 0.5007, 0.5944], ["C", 0.5002, 0.8337, 0.5948], ["C", 0.4991, 0.3339, 0.5949], ["C", 0.6673, 0.6682, 0.5967], ["C", 0.8337, 0.0018, 0.5956], ["C", 0.6643, 0.1681, 0.5952], ["C", 0.8294, 0.5009, 0.5946], ["C", 0.0021, 0.8345, 0.5956], ["C", 0.9975, 0.3323, 0.595], ["Si", 0.1664, 0.6658, 0.5528], ["Si", 0.333, 0.9997, 0.5532], ["Si", 0.1663, 0.1668, 0.554], ["Si", 0.3337, 0.4999, 0.5529], ["Si", 0.5003, 0.8333, 0.5529], ["Si", 0.5, 0.3335, 0.5531], ["Si", 0.6667, 0.6668, 0.5537], ["Si", 0.8336, 0.0005, 0.5534], ["Si", 0.6659, 0.167, 0.5532], ["Si", 0.8319, 0.5001, 0.5529], ["Si", 0.0006, 0.8337, 0.5534], ["Si", 0.9995, 0.3327, 0.5531], ["C", 0.1667, 0.5, 0.5391], ["C", 0.3333, 0.8333, 0.5391], ["C", 0.1667, 1.0, 0.5391], ["C", 0.3333, 0.3333, 0.5391], ["C", 0.5, 0.6667, 0.5391], ["C", 0.5, 0.1667, 0.5391], ["C", 0.6667, 0.5, 0.5391], ["C", 0.8333, 0.8333, 0.5391], ["C", 0.6667, 1.0, 0.5391], ["C", 0.8333, 0.3333, 0.5391], ["C", 0.0, 0.6667, 0.5391], ["C", 0.0, 0.1667, 0.5391], ["Si", 0.1667, 0.5, 0.497], ["Si", 0.3333, 0.8333, 0.497], ["Si", 0.1667, 1.0, 0.497], ["Si", 0.3333, 0.3333, 0.497], ["Si", 0.5, 0.6667, 0.497], ["Si", 0.5, 0.1667, 0.497], ["Si", 0.6667, 0.5, 0.497], ["Si", 0.8333, 0.8333, 0.497], ["Si", 0.6667, 1.0, 0.497], ["Si", 0.8333, 0.3333, 0.497], ["Si", 0.0, 0.6667, 0.497], ["Si", 0.0, 0.1667, 0.497], ["C", 0.1667, 0.6667, 0.483], ["C", 0.3333, 0.0, 0.483], ["C", 0.1667, 0.1667, 0.483], ["C", 0.3333, 0.5, 0.483], ["C", 0.5, 0.8333, 0.483], ["C", 0.5, 0.3333, 0.483], ["C", 0.6667, 0.6667, 0.483], ["C", 0.8333, 0.0, 0.483], ["C", 0.6667, 0.1667, 0.483], ["C", 0.8333, 0.5, 0.483], ["C", 0.0, 0.8333, 0.483], ["C", 0.0, 0.3333, 0.483], ["Si", 0.1667, 0.6667, 0.4411], ["Si", 0.3333, 0.0, 0.4411], ["Si", 0.1667, 0.1667, 0.4411], ["Si", 0.3333, 0.5, 0.4411], ["Si", 0.5, 0.8333, 0.4411], ["Si", 0.5, 0.3333, 0.4411], ["Si", 0.6667, 0.6667, 0.4411], ["Si", 0.8333, 0.0, 0.4411], ["Si", 0.6667, 0.1667, 0.4411], ["Si", 0.8333, 0.5, 0.4411], ["Si", 0.0, 0.8333, 0.4411], ["Si", 0.0, 0.3333, 0.4411], ["C", 1.0, 0.5, 0.4272], ["C", 0.1667, 0.8333, 0.4272], ["C", 0.0, 0.0, 0.4272], ["C", 0.1667, 0.3333, 0.4272], ["C", 0.3333, 0.6667, 0.4272], ["C", 0.3333, 0.1667, 0.4272], ["C", 0.5, 0.5, 0.4272], ["C", 0.6667, 0.8333, 0.4272], ["C", 0.5, 1.0, 0.4272], ["C", 0.6667, 0.3333, 0.4272], ["C", 0.8333, 0.6667, 0.4272], ["C", 0.8333, 0.1667, 0.4272], ["Si", 1.0, 0.5, 0.3851], ["Si", 0.1667, 0.8333, 0.3851], ["Si", 0.0, 0.0, 0.3851], ["Si", 0.1667, 0.3333, 0.3851], ["Si", 0.3333, 0.6667, 0.3851], ["Si", 0.3333, 0.1667, 0.3851], ["Si", 0.5, 0.5, 0.3851], ["Si", 0.6667, 0.8333, 0.3851], ["Si", 0.5, 1.0, 0.3851], ["Si", 0.6667, 0.3333, 0.3851], ["Si", 0.8333, 0.6667, 0.3851], ["Si", 0.8333, 0.1667, 0.3851], ["C", 0.1667, 0.6667, 0.3711], ["C", 0.3333, 0.0, 0.3711], ["C", 0.1667, 0.1667, 0.3711], ["C", 0.3333, 0.5, 0.3711], ["C", 0.5, 0.8333, 0.3711], ["C", 0.5, 0.3333, 0.3711], ["C", 0.6667, 0.6667, 0.3711], ["C", 0.8333, 0.0, 0.3711], ["C", 0.6667, 0.1667, 0.3711], ["C", 0.8333, 0.5, 0.3711], ["C", 0.0, 0.8333, 0.3711], ["C", 0.0, 0.3333, 0.3711], ["H", 0.1667, 0.6667, 0.3474], ["H", 0.3333, 0.0, 0.3474], ["H", 0.1667, 0.1667, 0.3474], ["H", 0.3333, 0.5, 0.3474], ["H", 0.5, 0.8333, 0.3474], ["H", 0.5, 0.3333, 0.3474], ["H", 0.6667, 0.6667, 0.3474], ["H", 0.8333, 0.0, 0.3474], ["H", 0.6667, 0.1667, 0.3474], ["H", 0.8333, 0.5, 0.3474], ["H", 0.0, 0.8333, 0.3474], ["H", 0.0, 0.3333, 0.3474], ["Si", 0.9984, 0.4966, 0.999], ["Si", 0.1652, 0.8311, 0.9993], ["Si", 0.0018, 0.0009, 0.0005], ["Si", 0.1707, 0.3348, 0.9978], ["Si", 0.3371, 0.6668, 0.9995], ["Si", 0.3356, 0.1647, 0.001], ["Si", 0.4987, 0.4985, 0.0007], ["Si", 0.6667, 0.8348, 0.0018], ["Si", 0.5013, 0.9988, 0.0015], ["Si", 0.6639, 0.3292, 0.9991], ["Si", 0.8315, 0.6678, 0.9989], ["Si", 0.831, 0.1628, 0.9996], ["C", 0.1665, 0.6646, 0.0124], ["C", 0.3329, 0.9969, 0.0142], ["C", 0.1695, 0.1682, 0.0133], ["C", 0.3327, 0.4989, 0.0139], ["C", 0.5006, 0.8335, 0.0148], ["C", 0.5004, 0.3319, 0.0138], ["C", 0.6662, 0.6672, 0.0145], ["C", 0.8348, 0.9999, 0.014], ["C", 0.6676, 0.1668, 0.0145], ["C", 0.8314, 0.499, 0.0123], ["C", 0.9994, 0.832, 0.0136], ["C", 0.0007, 0.3305, 0.0124], ["Si", 0.1665, 0.6662, 0.0552], ["Si", 0.3329, 0.9991, 0.056], ["Si", 0.1674, 0.1675, 0.0556], ["Si", 0.3327, 0.4995, 0.0557], ["Si", 0.4999, 0.8331, 0.0563], ["Si", 0.5002, 0.333, 0.0559], ["Si", 0.6666, 0.6669, 0.0561], ["Si", 0.8337, 0.0001, 0.0561], ["Si", 0.6671, 0.1672, 0.0561], ["Si", 0.8326, 0.4996, 0.0552], ["Si", 0.9996, 0.8327, 0.0556], ["Si", 0.0003, 0.3326, 0.0552], ["C", 0.1667, 0.5, 0.0698], ["C", 0.3333, 0.8333, 0.0698], ["C", 0.1667, 1.0, 0.0698], ["C", 0.3333, 0.3333, 0.0698], ["C", 0.5, 0.6667, 0.0698], ["C", 0.5, 0.1667, 0.0698], ["C", 0.6667, 0.5, 0.0698], ["C", 0.8333, 0.8333, 0.0698], ["C", 0.6667, 1.0, 0.0698], ["C", 0.8333, 0.3333, 0.0698], ["C", 0.0, 0.6667, 0.0698], ["C", 0.0, 0.1667, 0.0698], ["Si", 0.1667, 0.5, 0.1119], ["Si", 0.3333, 0.8333, 0.1119], ["Si", 0.1667, 1.0, 0.1119], ["Si", 0.3333, 0.3333, 0.1119], ["Si", 0.5, 0.6667, 0.1119], ["Si", 0.5, 0.1667, 0.1119], ["Si", 0.6667, 0.5, 0.1119], ["Si", 0.8333, 0.8333, 0.1119], ["Si", 0.6667, 1.0, 0.1119], ["Si", 0.8333, 0.3333, 0.1119], ["Si", 0.0, 0.6667, 0.1119], ["Si", 0.0, 0.1667, 0.1119], ["C", 0.1667, 0.6667, 0.1259], ["C", 0.3333, 0.0, 0.1259], ["C", 0.1667, 0.1667, 0.1259], ["C", 0.3333, 0.5, 0.1259], ["C", 0.5, 0.8333, 0.1259], ["C", 0.5, 0.3333, 0.1259], ["C", 0.6667, 0.6667, 0.1259], ["C", 0.8333, 0.0, 0.1259], ["C", 0.6667, 0.1667, 0.1259], ["C", 0.8333, 0.5, 0.1259], ["C", 0.0, 0.8333, 0.1259], ["C", 0.0, 0.3333, 0.1259], ["Si", 0.1667, 0.6667, 0.1679], ["Si", 0.3333, 0.0, 0.1679], ["Si", 0.1667, 0.1667, 0.1679], ["Si", 0.3333, 0.5, 0.1679], ["Si", 0.5, 0.8333, 0.1679], ["Si", 0.5, 0.3333, 0.1679], ["Si", 0.6667, 0.6667, 0.1679], ["Si", 0.8333, 0.0, 0.1679], ["Si", 0.6667, 0.1667, 0.1679], ["Si", 0.8333, 0.5, 0.1679], ["Si", 0.0, 0.8333, 0.1679], ["Si", 0.0, 0.3333, 0.1679], ["C", 1.0, 0.5, 0.1817], ["C", 0.1667, 0.8333, 0.1817], ["C", 0.0, 0.0, 0.1817], ["C", 0.1667, 0.3333, 0.1817], ["C", 0.3333, 0.6667, 0.1817], ["C", 0.3333, 0.1667, 0.1817], ["C", 0.5, 0.5, 0.1817], ["C", 0.6667, 0.8333, 0.1817], ["C", 0.5, 1.0, 0.1817], ["C", 0.6667, 0.3333, 0.1817], ["C", 0.8333, 0.6667, 0.1817], ["C", 0.8333, 0.1667, 0.1817], ["Si", 1.0, 0.5, 0.2238], ["Si", 0.1667, 0.8333, 0.2238], ["Si", 0.0, 0.0, 0.2238], ["Si", 0.1667, 0.3333, 0.2238], ["Si", 0.3333, 0.6667, 0.2238], ["Si", 0.3333, 0.1667, 0.2238], ["Si", 0.5, 0.5, 0.2238], ["Si", 0.6667, 0.8333, 0.2238], ["Si", 0.5, 1.0, 0.2238], ["Si", 0.6667, 0.3333, 0.2238], ["Si", 0.8333, 0.6667, 0.2238], ["Si", 0.8333, 0.1667, 0.2238], ["C", 0.1667, 0.6667, 0.2378], ["C", 0.3333, 0.0, 0.2378], ["C", 0.1667, 0.1667, 0.2378], ["C", 0.3333, 0.5, 0.2378], ["C", 0.5, 0.8333, 0.2378], ["C", 0.5, 0.3333, 0.2378], ["C", 0.6667, 0.6667, 0.2378], ["C", 0.8333, 0.0, 0.2378], ["C", 0.6667, 0.1667, 0.2378], ["C", 0.8333, 0.5, 0.2378], ["C", 0.0, 0.8333, 0.2378], ["C", 0.0, 0.3333, 0.2378], ["H", 0.1667, 0.6667, 0.2616], ["H", 0.3333, 0.0, 0.2616], ["H", 0.1667, 0.1667, 0.2616], ["H", 0.3333, 0.5, 0.2616], ["H", 0.5, 0.8333, 0.2616], ["H", 0.5, 0.3333, 0.2616], ["H", 0.6667, 0.6667, 0.2616], ["H", 0.8333, 0.0, 0.2616], ["H", 0.6667, 0.1667, 0.2616], ["H", 0.8333, 0.5, 0.2616], ["H", 0.0, 0.8333, 0.2616], ["H", 0.0, 0.3333, 0.2616], ["O", 0.1792, 0.8115, 0.6451], ["Zr", 0.8295, 0.8443, 0.6748], ["O", 0.5941, 0.8147, 0.8632], ["O", 0.3617, 0.068, 0.9134], ["O", 0.1125, 0.571, 0.7479], ["O", 0.8106, 0.7157, 0.8826], ["O", 0.1558, 0.7575, 0.8034], ["O", 0.6634, 0.3404, 0.647], ["O", 0.3364, 0.3502, 0.6866], ["O", 0.7347, 0.4521, 0.8471], ["O", 0.982, 0.9806, 0.6467], ["O", 0.5038, 0.878, 0.916], ["O", 0.6443, 0.4118, 0.7613], ["Al", 0.654, 0.6638, 0.9504], ["O", 0.5868, 0.1721, 0.8554], ["Zr", 0.9999, 0.1646, 0.8791], ["O", 0.8608, 0.9207, 0.8135], ["O", 0.678, 0.8526, 0.6464], ["Al", 0.1807, 0.7867, 0.8423], ["O", 0.9504, 0.4564, 0.6946], ["O", 0.1839, 0.3397, 0.9613], ["Zr", 0.1633, 0.0008, 0.9398], ["O", 0.7756, 0.97, 0.907], ["O", 0.4986, 0.9848, 0.6452], ["Al", 0.3277, 0.493, 0.6665], ["Al", 0.5234, 0.9048, 0.7746], ["Al", 0.8199, 0.3302, 0.6652], ["O", 0.133, 0.9991, 0.7855], ["O", 0.6532, 0.7145, 0.7097], ["O", 0.8396, 0.4601, 0.9017], ["O", 0.8552, 0.2816, 0.745], ["Al", 0.7028, 0.7899, 0.8902], ["Al", 0.0308, 0.0663, 0.8056], ["O", 0.804, 0.1282, 0.8629], ["Al", 0.7287, 0.8352, 0.786], ["O", 0.4553, 0.2253, 0.7068], ["O", 0.7479, 0.1847, 0.8059], ["Zr", 0.9013, 0.0742, 0.7365], ["O", 0.0868, 0.0496, 0.7282], ["Al", 0.4625, 0.3092, 0.6688], ["O", 0.3456, 0.1515, 0.9639], ["Al", 0.0411, 0.8858, 0.7496], ["O", 0.8103, 0.1453, 0.9631], ["Al", 0.6715, 0.9914, 0.9409], ["O", 0.365, 0.3656, 0.7598], ["O", 0.3414, 0.5847, 0.7001], ["Zr", 0.1834, 0.5348, 0.869], ["Al", 0.2798, 0.0853, 0.8801], ["O", 0.9365, 0.6826, 0.7616], ["Al", 0.8955, 0.2713, 0.7826], ["O", 0.9936, 0.1771, 0.7802], ["Al", 0.248, 0.7408, 0.7322], ["O", 0.3551, 0.6741, 0.9641], ["O", 0.8144, 0.6754, 0.9627], ["Al", 0.5198, 0.4446, 0.7819], ["O", 0.5126, 0.8775, 0.6906], ["O", 0.1283, 0.1817, 0.8378], ["O", 0.5706, 0.6705, 0.917], ["O", 0.2415, 0.9606, 0.8526], ["Al", 0.4998, 0.1376, 0.9422], ["O", 0.982, 0.4792, 0.9628], ["O", 0.0418, 0.6373, 0.8621], ["O", 0.3532, 0.169, 0.6451], ["Zr", 0.0114, 0.6619, 0.6749], ["Al", 0.6673, 0.025, 0.6719], ["O", 0.2034, 0.8675, 0.7474], ["Al", 0.5485, 0.3135, 0.8465], ["O", 0.4641, 0.3683, 0.8185], ["O", 0.6656, 0.8363, 0.9642], ["O", 0.8131, 0.173, 0.6455], ["O", 0.9656, 0.4898, 0.6433], ["Al", 0.8568, 0.5859, 0.8744], ["O", 0.4852, 0.485, 0.646], ["O", 0.4388, 0.999, 0.7855], ["Zr", 0.647, 0.2929, 0.7249], ["O", 0.0207, 0.3577, 0.8533], ["Al", 0.3566, 0.8222, 0.6657], ["O", 0.9877, 0.2894, 0.9142], ["O", 0.421, 0.7802, 0.7451], ["O", 0.3179, 0.7415, 0.8501], ["O", 0.5139, 0.0053, 0.9648], ["Zr", 0.8158, 0.3071, 0.8396], ["Al", 0.4617, 0.7169, 0.8361], ["Zr", 0.8403, 0.3419, 0.9338], ["O", 0.65, 0.3046, 0.9616], ["O", 0.1619, 0.8428, 0.9627], ["Al", 0.0193, 0.4107, 0.7253], ["O", 0.1746, 0.3715, 0.6452], ["Al", 0.3067, 0.3385, 0.8459], ["O", 0.2144, 0.7505, 0.6944], ["Zr", 0.6051, 0.0125, 0.8794], ["O", 0.0182, 0.0122, 0.9641], ["O", 0.7004, 0.1917, 0.6917], ["Zr", 0.7497, 0.6298, 0.7381], ["Zr", 0.2601, 0.2587, 0.7249], ["O", 0.8109, 0.0086, 0.6953], ["O", 0.8624, 0.8685, 0.7532], ["O", 0.5436, 0.7981, 0.803], ["Al", 0.1732, 0.3869, 0.9253], ["O", 0.9361, 0.7638, 0.7029], ["O", 0.7217, 0.479, 0.706], ["Al", 0.2564, 0.9331, 0.7846], ["O", 0.8528, 0.6819, 0.6468], ["O", 0.342, 0.667, 0.6449], ["Al", 0.0308, 0.6086, 0.78], ["O", 0.5106, 0.5081, 0.965], ["O", 0.1138, 0.0577, 0.8979], ["Al", 0.4206, 0.7012, 0.9286], ["O", 0.6531, 0.1441, 0.9183], ["O", 0.3461, 0.5241, 0.8429], ["O", 0.2097, 0.346, 0.8868], ["O", 0.2533, 0.5717, 0.9121], ["O", 0.957, 0.4448, 0.7997], ["O", 0.7019, 0.9672, 0.7615], ["Al", 0.4974, 0.7338, 0.713], ["O", 0.0819, 0.288, 0.7221], ["O", 0.6352, 0.6385, 0.7762], ["O", 0.3951, 0.2669, 0.8688]]}, "definitions": "The barrier for holes is the channel's valence edge less the insulator's, and that for electrons is the insulator's conduction edge less the channel's. By our own rule, the glass's valence edge passes over one filled level for every 20 anions, which in oxides usually puts it 0.2 to 0.7 eV under the highest, and with nitrogen can put it further. Its conduction edge passes over up to as many empty levels that are spread over fewer than ten atoms.", "run_times": ["r²SCAN and HSE06 on the channel's crystal (8 atoms): 8 s on 16 vCPUs (Intel Xeon).", "melt, quench and vibrations of the glass with PET-MAD, 6 runs (114 atoms): 2,028 to 2,134 s each on 4 vCPUs (AMD EPYC).", "r²SCAN relaxation of the glass in the DFT code, 6 runs (114 atoms): 77 to 222 s each on 16 vCPUs (AMD EPYC, Intel Xeon).", "levels of the glass in the DFT code, once with HSE06 and twice with dielectric-dependent PBE0, 6 runs (114 atoms): 200 to 488 s each on 16 vCPUs (AMD EPYC, Intel Xeon).", "melt and quench of the insulator on the channel with PET-MAD, 10 runs (286 atoms): 795 to 2,167 s each on 16 vCPUs (AMD EPYC, Intel Xeon).", "r²SCAN relaxation of the stack in the DFT code, 10 runs (382 atoms): 193 to 562 s each on 16 vCPUs (AMD EPYC, Intel Xeon)."]}